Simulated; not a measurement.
{"formula": "C19H15NO2", "space_group": "P-1", "property": "refractive index and optical absorption", "method": {"name": "r²SCAN+rVV10 by independent particles, moved to HSE06's gap, without excitons, local fields, phonons or spin–orbit coupling", "program": "dft", "known_error": "In our tests on three crystals of molecules or rare-gas atoms the refractive index was 6 to 9% too high, partly because their relaxed cells are denser than the measured ones."}, "notes": ["Local fields, which are strong in a molecule or a molecular ion, would lower the index most along its bonds, and can halve the birefringence, though they hardly changed a carbonate's.", "The onsets rest on HSE06's gap, which is too narrow in such crystals, and leave out excitons, which lower a real edge and so take back much of that error, or reverse it. In our two tests, that gap lay 0.3 and 0.4 eV above the measured edge of absorption.", "Coordinates of k are in the reciprocal axes of the conventional cell.", "The remaining notes are on the crystal's structure and ground state.", "In a crystal of molecules, the gap in r²SCAN+rVV10 was typically 35 to 45% narrower than by G₀W₀ in our tests."], "caution": "Some of these results are doubtful; see the notes after them.", "structure": {"cell": {"a": 8.922, "b": 9.222, "c": 9.431, "alpha": 85.24, "beta": 80.4, "gamma": 63.84}, "sites": [["C", "2i", 0.0348, 0.3882, 0.2225], ["C", "2i", 0.0734, 0.9057, 0.6788], ["C", "2i", 0.0823, 0.456, 0.3241], ["C", "2i", 0.1404, 0.8336, 0.8139], ["C", "2i", 0.1619, 0.273, 0.1283], ["C", "2i", 0.1767, 0.9271, 0.9007], ["C", "2i", 0.1784, 0.672, 0.8556], ["C", "2i", 0.2513, 0.4069, 0.3333], ["C", "2i", 0.2542, 0.8628, 0.0213], ["C", "2i", 0.2541, 0.2791, 0.7347], ["C", "2i", 0.2595, 0.6078, 0.9757], ["C", "2i", 0.269, 0.4245, 0.7284], ["C", "2i", 0.2982, 0.7012, 0.0574], ["C", "2i", 0.3307, 0.2241, 0.139], ["C", "2i", 0.3772, 0.2902, 0.2415], ["C", "2i", 0.3899, 0.1389, 0.6803], ["C", "2i", 0.4224, 0.4251, 0.6663], ["C", "2i", 0.4417, 0.7163, 0.3862], ["C", "2i", 0.4566, 0.8607, 0.3795], ["H", "2i", -0.0133, 0.5463, 0.3968], ["H", "2i", 0.0006, 0.9001, 0.4345], ["H", "2i", 0.1281, 0.2222, 0.0463], ["H", "2i", 0.1423, 0.0522, 0.8706], ["H", "2i", 0.1355, 0.2771, 0.7813], ["H", "2i", 0.2795, 0.9374, 0.088], ["H", "2i", 0.2883, 0.4835, 1.0063], ["H", "2i", 0.2841, 0.4593, 0.4152], ["H", "2i", 0.3592, 0.6486, 0.1513], ["H", "2i", 0.3237, 0.7129, 0.4332], ["H", "2i", 0.3763, 0.0274, 0.6858], ["H", "2i", 0.3508, 0.972, 0.4194], ["H", "2i", 0.4268, 0.1353, 0.0643], ["H", "2i", 0.4346, 0.5374, 0.6595], ["H", "2i", 0.5092, 0.2525, 0.2487], ["O", "2i", 0.0356, 0.0611, 0.663], ["O", "2i", 0.0592, 0.8277, 0.586], ["N", "2i", 0.1353, 0.5695, 0.7839]], "relaxed_in": "r²SCAN+rVV10", "starting_structure": "a measured one from the Crystallography Open Database"}, "values": {"refractive_index_at_long_wavelengths": 1.86, "electronic_permittivity": 3.44, "refractive_index_at_589_nm": 1.94, "refractive_index_at_589_nm_by_polarisation": {"at 34° from c": 1.76, "at 29° from a": 1.99, "at 25° from b": 2.07}, "birefringence_at_long_wavelengths": 0.247, "birefringence_at_589_nm": 0.311, "abbe_number": 9.5, "onset_of_direct_absorption_at_1_per_μm_eV": 2.8, "onset_above_band_gap_eV": 0.1, "onset_of_direct_absorption_at_10_per_μm_eV": 2.97, "direct_absorption_at_589_nm_per_μm": 0, "efficiency_of_an_ideal_solar_cell_0.5_μm_thick_by_direct_absorption_percent": 4.6}, "ground_state": {"method": "r²SCAN+rVV10", "program": "dft", "energy_above_hull_meV_per_atom": 185, "magnetic_order": "none"}, "notes_on_the_results": {"notes": ["Every transition is moved up by 0.71 eV, which makes the least direct gap 2.78 eV, as in HSE06. The band gap in HSE06 is 2.70 eV, and without phonons nothing is absorbed between the two.", "The transition across r²SCAN+rVV10's least direct gap, at the zone-boundary point k = (0.5, 0, 0), is forbidden or nearly so: its Kane energy 2|p|²/m is under 0.01 eV. The first transition at that point whose mean Kane energy is 1 eV or more lies 1.39 eV higher.", "Some polarisation reaches 1 per μm at 2.78 eV, but from 3.22 to 3.86 eV none does, and only at 4.01 eV do they all. The first polarisation lies at 17° from b and the last at 48° from b, 65° apart. In between, the strongest absorption falls back to 0.00 per μm, at 3.36 eV.", "Up to 10 eV, the mean ε₂, smoothed by 0.1 eV, has 6 peaks, of which the lowest in energy and the most prominent are 1.1 at 3.0 eV, 3.9 at 4.2 eV, 2.2 at 5.2 eV and 5.3 at 6.2 eV.", "Sunlight (AM1.5G) offers 4.0 mA/cm² above the band gap of 2.70 eV, of which a film 500 nm thick on a mirror, with no reflection at its front, absorbs 2.1 by direct transitions. With only the radiative loss of a perfect absorber with that gap, a film's efficiency would be 4.6%.", "A weaker band lies below the main absorption, and the onset at 1 per μm may be either's.", "The remaining notes are on the crystal's structure and ground state.", "Its volume ends 8% smaller than in the measured structure from which it began. The calculation leaves out thermal and zero-point expansion."]}, "run_times": {"this_property": ["HSE06 single point with band energies (74 atoms, 18 k-points, bands at 6 k-points): 37 s on 32 vCPUs (Intel Xeon).", "r²SCAN+rVV10 single point with independent-particle optics (74 atoms, 36 k-points, 279 bands, k·p interpolation between the k-points): 2.8 min on 16 vCPUs (Intel Xeon).", "r²SCAN+rVV10 single point with independent-particle optics (74 atoms, 36 k-points, 1 k-point for the optics, 94 empty bands): 44 s on 16 vCPUs (AMD EPYC).", "Together these used 77 vCPU-minutes."]}}